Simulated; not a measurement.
{"formula": "SrCa2Ga", "space_group": "Cmcm", "property": "magnetic ground state among collinear orders", "method": {"name": "r²SCAN", "program": "dft", "known_error": "On metals with no moment on V to Ni or in an f shell in our tests, it told rightly whether a magnet has a net moment or is an antiferromagnet in 4 of 7, gave moments to 7 of 18 that have no magnetic order, and made weak magnets' moments several times too large. Its competing phases and elements may have used any of our builds. Put on one zero, their energies agreed within 0.13 meV per atom in nine of ten, but about one magnetic run in fifty ended in another state."}, "notes": ["The moments are spins alone, and a site's is that within a sphere whose radius is about 0.4 of its atom's shortest bond.", "The polarisation is averaged over about 0.1 eV."], "caution": "Some of these results are doubtful; see the notes after them.", "values": {"magnetic_order": "ferromagnetic", "kind_of_order_is_decided_in_this_method": false, "net_moment_μB_per_formula_unit": 0.92, "magnetisation_T": 0.075, "site_moments_μB": {"Sr": 0.08, "Ca": 0.07}, "spin_polarisation_at_fermi_level_percent": 58}, "structure": {"cell": {"a": 5.254, "b": 12.6, "c": 8.567}, "sites": [["Sr", "4c", 0, 0.0557, 0.25], ["Ca", "8f", 0, 0.3411, 0.0477], ["Ga", "4c", 0, 0.7942, 0.25]], "relaxed_in": "r²SCAN", "starting_structure": "a calculated one from the Alexandria database"}, "ground_state": {"method": "r²SCAN", "program": "dft", "energy_above_hull_meV_per_atom": 26}, "notes_on_the_results": {"notes": ["By their coarse meshes of k-points, the list's energies can be several meV off.", "The magnetic order is undecided, since a rougher run with opposed spins, which are slight within the atomic spheres, ended near or below parallel spins and wasn't followed up. The values are for the lowest of the other states. DFT often gives a metal weak moments that the real one lacks, so this one's may not be real.", "No state is clearly lower than this one, of those found from seven collinear starts. The list's distances and energies, per Sr or Ca atom, are from rougher runs with fewer k-points, on the structure relaxed from parallel spins. With the two compared states relaxed and with the full k-points, the best other state lies 12.3 meV per Sr or Ca atom higher. Most of the moment lies outside the spheres of the atoms that count as magnetic, so these energies aren't couplings between those atoms' spins. One rougher run, whose opposed spins are slight within the atomic spheres, ended 0.3 meV per Sr or Ca atom below parallel spins, and isn't counted among the other states. So parallel spins may lead by less or not at all."]}}